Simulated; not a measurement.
{"formula": "Tl2CoCr2Se6", "space_group": "C2/m", "property": "plasma frequency and Fermi velocity", "method": {"name": "r²SCAN", "program": "The DFT code and BoltzTraP2 26.3.1", "known_error": "In our tests on 28 metals, its plasma frequencies missed the measured ones by 13% in the median and were mostly too high, most of all in the magnets Fe and FeSn, at 1.7 and 2.6 times the measured."}, "notes": ["BoltzTraP2 interpolated the bands from 222 irreducible k-points. The sums over the Fermi surface are at 300 K, without spin–orbit coupling. The plasma frequency is Drude's, unscreened. All electrons are taken to have one mean free path λ, which isn't calculated. Correlations that make electrons heavier are left out.", "These are the figures of the magnetic order that is given, and can change much with that order.", "The remaining notes are on the crystal's structure and ground state.", "Without a U, r²SCAN can turn an insulating sulfide or selenide with moments into a metal, as r²SCAN did GaV₄S₈ in our tests, though most such metals had no gap in HSE06 either.", "r²SCAN can give a metal moments that are too large, or that the real one lacks, and can choose the wrong order."], "structure": {"cell": {"a": 6.345, "b": 11.007, "c": 7.8, "beta": 107.15}, "sites": [["Tl", "4g", 0, 0.1693, 0], ["Co", "2c", 0, 0, 0.5], ["Cr", "4h", 0, 0.3291, 0.5], ["Se", "4i", 0.2572, 0, 0.3249], ["Se", "8j", 0.2259, 0.1593, 0.6791]], "relaxed_in": "r²SCAN", "starting_structure": "a calculated one from the Alexandria database"}, "values": {"plasma_frequency_eV": 1.82, "rms_fermi_velocity_1e5_m_per_s": 3.01, "resistivity_times_mean_free_path_1e-16_ohm_m2": 50.5, "lowest_plasma_frequency_eV": 1.68, "highest_plasma_frequency_eV": 1.91, "resistivity_times_mean_free_path_along_best_axis_1e-16_ohm_m2": 45.2, "resistivity_times_mean_free_path_along_worst_axis_1e-16_ohm_m2": 65.3, "spin_polarisation_of_current_percent": 31}, "ground_state": {"method": "r²SCAN", "program": "dft", "energy_above_hull_meV_per_atom": 41, "magnetic_order": "ferromagnetic"}, "notes_on_the_results": {"notes": ["The plasma frequency is 1.91 eV at 2° from [10−1], 1.85 along b and 1.68 at 15° from [101], with a root mean square of 1.82.", "The resistivity times λ is 45.2 × 10⁻¹⁶ Ω m² along b, 45.6 at 20° from a and 65.3 at 20° from the normal to the ab plane, with a harmonic mean of 50.5.", "The mean plasma frequency is 1.47 eV for the majority spin and 1.06 eV for the minority spin, which add in squares. In these sums the two spins have 0.27 and 0.06 states per eV and atom, with root-mean-square velocities of 2.70 and 4.13 × 10⁵ m/s. With one relaxation time, the current's spin polarisation is 31%, in favour of the majority spin."]}, "run_times": {"this_property": ["r²SCAN single point with band energies, 3 runs (11 atoms, 384 k-points, spin-polarised): from 44 s (bands at 95 k-points) to 1.9 min (bands at 320 k-points) on 16 vCPUs (Intel Xeon), summing to 4.5 min.", "BoltzTraP2, band interpolation and Boltzmann transport, 2 runs (11 atoms, 7 bands): 4 s (95 irreducible k-points) and 5 s (222 irreducible k-points) on 4 vCPUs (Intel Xeon).", "Together these used 73 vCPU-minutes."]}}